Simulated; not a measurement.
{"formula": "Tl2BaThSe4", "space_group": "P2/m", "property": "Bader charges", "method": {"name": "r²SCAN+rVV10, with Bader's analysis of the density", "program": "our DFT code", "known_error": "In our tests on over 100 crystals, our DFT code's and VASP's mean charges of an element differed by 0.01 e in the median, and by about 0.3 e at most, in perchlorates, where our DFT code's match a calculation with all the electrons."}, "notes": ["A Bader charge is not an oxidation state: in a salt it's usually smaller, and in an alloy it also counts how the atoms share the space.", "Our own script averages the atoms' charges, and gives any maximum of the density on a bond between two like atoms of a non-metal or metalloid to those atoms.", "The values leave out spin–orbit coupling.", "The remaining notes are on the crystal's structure and ground state.", "The gap in r²SCAN+rVV10 is typically 20 to 30% too narrow, by our tests.", "With spin–orbit coupling a gap in r²SCAN+rVV10 is usually too narrow, so it needn't be nearer the real one than the gap without."], "values": {"mean_charges_e": {"Tl": 0.56, "Ba": 1.42, "Th": 2.22, "Se": -1.19}, "mean_basin_volumes_Å3": {"Tl": 33.2, "Ba": 27.2, "Th": 22.8, "Se": 36.8}}, "structure": {"cell": {"a": 7.858, "b": 4.441, "c": 7.979, "beta": 108.6}, "sites": [["Tl", "1a", 0, 0, 0], ["Tl", "1e", 0.5, 0.5, 0], ["Ba", "1f", 0, 0.5, 0.5], ["Th", "1g", 0.5, 0, 0.5], ["Se", "2m", 0.2731, 0, 0.7202], ["Se", "2n", 0.2857, 0.5, 0.2853]], "relaxed_in": "r²SCAN+rVV10", "starting_structure": "a calculated one from the Alexandria database"}, "ground_state": {"method": "r²SCAN+rVV10", "program": "our DFT code", "energy_above_hull_meV_per_atom": 53, "magnetic_order": "none"}, "run_times": {"this_property": ["Our DFT code, r²SCAN+rVV10 single point with Bader charges (8 atoms, 144 k-points): 58 s on 4 vCPUs (Intel Xeon)."]}}